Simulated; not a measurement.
{"formula": "LiCaVF6", "space_group": "P312", "property": "refractive index and optical absorption", "method": {"name": "r²SCAN+U by independent particles, moved to HSE06's gap, without excitons, local fields, phonons or spin–orbit coupling", "program": "dft", "known_error": "We have no test on magnets, and in our tests on 54 other crystals with direct gaps over 1.2 eV, it missed the refractive index measured below the gap by 3% on average."}, "notes": ["In a magnet one shift for all transitions is crude, and those within an ion's own shell, which colour many such crystals, are missing.", "The onsets share the error of HSE06's gap. In our tests on 44 magnetic insulators of 3d metals, HSE06 missed the measured gap, mostly an edge of absorption, by 0.7 eV on average, and was usually too wide.", "The remaining notes are on the crystal's structure and ground state.", "In our tests on five chlorides and bromides, the gap in r²SCAN with a U was up to 1.5 eV too narrow. We have tested no fluoride, whose gap may be several eV too narrow.", "r²SCAN+U can choose the wrong magnetic order, or give one to a crystal that really has none."], "caution": "Some of these results are doubtful; see the notes after them.", "values": {"refractive_index_at_long_wavelengths": 1.47, "electronic_permittivity": 2.15, "refractive_index_at_589_nm": 1.48, "refractive_index_at_589_nm_by_polarisation": {"across c": 1.48, "along c": 1.47}, "birefringence_at_long_wavelengths": 0.012, "birefringence_at_589_nm": 0.013, "abbe_number": 80, "onset_of_direct_absorption_at_1_per_μm_eV": 7.26, "onset_above_band_gap_eV": 3.55, "onset_of_direct_absorption_at_10_per_μm_eV": 7.4, "direct_absorption_at_589_nm_per_μm": 0, "efficiency_of_an_ideal_solar_cell_0.5_μm_thick_by_direct_absorption_percent": 0.0}, "structure": {"cell": {"a": 5.126, "c": 4.901}, "sites": [["Li", "1a", 0, 0, 0], ["Ca", "1d", "1/3", "2/3", 0.5], ["V", "1e", "2/3", "1/3", 0], ["F", "6l", 0.3447, 0.026, 0.7794]], "relaxed_in": "r²SCAN+U (U = 1 eV on V)", "starting_structure": "a calculated one from the Alexandria database"}, "ground_state": {"method": "r²SCAN+U", "program": "dft", "energy_above_hull_meV_per_atom": 0, "magnetic_order": "ferromagnetic", "kind_of_order_is_decided_in_this_method": false}, "notes_on_the_results": {"notes": ["Every transition is moved up by 1.82 eV, which makes the least direct gap 3.73 eV, as in HSE06. That is also its band gap, to within 0.02 eV.", "The transition across r²SCAN+U's least direct gap, at M, is forbidden or nearly so: its Kane energy 2|p|²/m is under 0.01 eV. No transition at that point up to 3.0 eV higher has a mean Kane energy of 1 eV.", "Direct absorption that is under 1 per μm, but can still matter in a thick piece, begins at the least direct gap of 3.73 eV.", "Some polarisation reaches 1 per μm at 6.11 eV, but from 6.14 to 7.25 eV none does, and only at 7.32 eV do they all. By axis, it is first reached at 7.32 eV across c and 6.11 eV along c. In between, the strongest absorption falls back to 0.00 per μm, at 6.44 eV.", "Up to 11 eV, the mean ε₂, smoothed by 0.1 eV, has peaks of 0.55 at 8.0 eV, 0.57 at 8.9 eV and 2.5 at 10.5 eV.", "A weaker band lies below the main absorption, and the onset at 1 per μm may be either's.", "The remaining notes are on the crystal's structure and ground state.", "The magnetic order is undecided, since the lowest states are too close to rank with confidence.", "The gap depends on the order: in r²SCAN+U and on the same k-points, another state, with opposed spins and no net moment, has a gap that is 0.07 eV wider."]}, "run_times": {"this_property": ["HSE06 single point with band energies (9 atoms, 80 k-points, bands at 3 k-points, spin-polarised): 34 s on 16 vCPUs (AMD EPYC).", "r²SCAN+U single point with independent-particle optics (9 atoms, 8×8×8 k-mesh, 71 bands, k·p interpolation between the k-points, spin-polarised): 2.2 min on 4 vCPUs (Intel Xeon).", "r²SCAN+U single point with independent-particle optics (9 atoms, 8×8×8 k-mesh, 1 k-point for the optics, 24 empty bands, spin-polarised): 72 s on 4 vCPUs (Intel Xeon).", "Together these used 23 vCPU-minutes."]}}